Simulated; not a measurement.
{"formula": "Zr6Fe2N", "space_group": "P2_1/c", "property": "orbital make-up of the electronic states", "method": {"name": "r²SCAN, with Löwdin's projections of the states", "program": "our DFT code", "known_error": "In our tests on 61 crystals, our DFT code and VASP agreed within 0.05 eV on a centre and 1 point on a share nine times in ten, but another choice of orbitals often changes a share by 10 to 60% of itself, and typically moves a centre by 0.1 eV, or by 0.3 for an early metal's d and 0.7 for a metal's p."}, "notes": ["Our DFT code projects the states on free atoms' orbitals, made orthogonal by Löwdin's method, and our own script averages over energy, so counts and shares are approximate.", "A shell's centre is the mean energy of the middle 80% of its filled states, over all its element's atoms, and its marks are the means around their 10% and 90% points. Its count includes its share of the bonds, so a formally empty shell has one too.", "What a shell has below the lowest energy that is counted, as in the 2s bands of N, O and F, is left out, so its count can be short.", "Energies are from the Fermi level, and states are counted down to −12 eV. A shell may have gaps between its marks, so its centre is a mean and needn't be a level. Weight in a distant band can pull a mark far out, and the centre too.", "Densities of states are of both spins, and are converged to about 5%, except beside narrow peaks and in dips. Those at the Fermi level are averaged over about 0.1 eV, so beside a steep edge they take in its tail.", "The rest of the states lies in shells that aren't named, such as most elements' outer s, or in no orbital, as between the atoms. Most metals' empty p shells aren't projected on, so their neighbours' counts and shares take in part of that weight.", "The remaining notes are on the crystal's structure and ground state.", "r²SCAN can give a metal moments that are too large, or that the real one lacks, and can choose the wrong order."], "structure": {"cell": {"a": 5.885, "b": 6.276, "c": 10.554, "beta": 122.37}, "sites": [["Zr", "4e", 0.1161, 0.0378, 0.2428], ["Zr", "4e", 0.235, 0.6838, 0.0594], ["Zr", "4e", 0.3742, 0.1783, 0.0596], ["Fe", "4e", 0.3068, 0.0985, 0.7616], ["N", "2a", 0, 0, 0]], "relaxed_in": "r²SCAN", "starting_structure": "a calculated one from the Alexandria database"}, "values": {"filled_shells": {"Zr 4d": {"electrons_per_atom": 3.0, "centre_eV": -1.82, "lower_mark_eV": -4.2, "upper_mark_eV": -0.4}, "Fe 3d": {"electrons_per_atom": 6.9, "centre_eV": -1.95, "lower_mark_eV": -2.9, "upper_mark_eV": -0.7}, "N 2p": {"electrons_per_atom": 4.1, "centre_eV": -4.84, "lower_mark_eV": -5.4, "upper_mark_eV": -2.6}}, "states_at_the_fermi_level_per_eV_per_atom": 0.69, "mean_states_per_eV_per_atom_in_ranges_from_the_fermi_level": {"−1.5 to 0 eV": 1.04, "−0.3 to 0 eV": 0.79, "0 to 0.3 eV": 0.71, "0 to 1.5 eV": 0.88}, "shares_at_the_fermi_level_percent": {"Zr 4d": 65, "Fe 3d": 20, "N 2p": 1, "the rest": 15}, "states_at_the_fermi_level_per_eV_per_atom_of_its_element": {"Zr 4d": 0.67, "Fe 3d": 0.61, "N 2p": 0.056}}, "ground_state": {"method": "r²SCAN", "program": "our DFT code", "energy_above_hull_meV_per_atom": 100, "magnetic_order": "antiferromagnetic"}, "notes_on_the_results": {"notes": ["Within 1.5 eV of the Fermi level the density of states, per eV and atom and averaged over about 0.1 eV, is highest (1.30) at −0.95 eV. Within 1.5 eV of the Fermi level it is lowest (0.64) at +0.10 eV."]}, "run_times": {"this_property": ["Our DFT code, r²SCAN single point with density of states (36 atoms, 96 k-points, 539-point k-mesh for the density of states, spin-polarised): 8.7 min on 16 vCPUs (Intel Xeon)."]}}